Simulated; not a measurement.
{"formula": "CsSmGeSe4", "space_group": "P2_12_12_1", "property": "relaxed structure and ground state", "method": {"name": "optB86b-vdW", "program": "VASP 6.6.1", "in_general": "The crystal is relaxed with density functional theory in VASP, a plane-wave PAW code, using optB86b-vdW, a nonlocal van der Waals functional, with spin. DFT starts from a learned potential's guess (PET-MAD or PET-OMat) where that lies near the starting structure, and from the starting structure too where the guess goes far. A few collinear magnetic orders are tried wherever a moment survives, and the relaxation keeps the starting symmetry unless such an order lowers it. All this is at 0 K, for perfectly ordered crystals, without zero-point energy, spin–orbit coupling or a Hubbard U. VASP gives the energies, forces and stresses, and our own optimiser moves the atoms and the cell, with the stress corrected for the finite cutoff.", "caveats": ["Sm's empty 4f level may really lie below the conduction band, and narrow the gap.", "Holding 4f in the core can leave false steps in formation energy against La and Lu, which keep it in the valence. We haven't measured them in optB86b-vdW. A frozen 4f shell overstates the lanthanides' contraction. In our r²SCAN tests against measured cells, insulators' volumes were typically 2% too large with Pr or Nd and 1 to 2% too small with Dy to Tm, against 0.5% too large with Y, La or Lu.", "Our PAW files hold the 4f electrons of Sm in the core, as those of a trivalent ion, so its 4f moments and levels are left out unless a method treats that shell by name."]}, "notes": ["Sm is calculated as trivalent, with its 4f electrons held in the core, so their moment and levels are left out."], "values": {"volume_Å3_per_atom": 31.0, "density_g_per_cm3": 5.14, "formation_energy_eV_per_atom": -1.189, "band_gap_eV": 1.56, "least_direct_gap_eV": 1.6, "magnetic_order_without_4f_moments": "none"}, "structure": {"cell": {"a": 6.704, "b": 7.085, "c": 18.276}, "sites": [["Cs", "4a", 0.0057, 0.0082, 0.0304], ["Sm", "4a", 0.2054, 0.5153, 0.7267], ["Ge", "4a", 0.2114, 0.0194, 0.3365], ["Se", "4a", 0.0498, 0.7356, 0.8572], ["Se", "4a", 0.067, 0.5156, 0.0857], ["Se", "4a", 0.0933, 0.2595, 0.8507], ["Se", "4a", 0.103, 0.0851, 0.2155]], "relaxed_in": "optB86b-vdW", "starting_structure": "a measured one from the Crystallography Open Database", "before_relaxation": {"space_group": "P2_12_12_1", "cell": {"a": 6.707, "b": 7.067, "c": 18.334}, "sites": [["Cs", "4a", 0.007, 0.0073, 0.0307], ["Sm", "4a", 0.2068, 0.5184, 0.7265], ["Ge", "4a", 0.2108, 0.0177, 0.3356], ["Se", "4a", 0.0556, 0.7395, 0.8564], ["Se", "4a", 0.0641, 0.5145, 0.0879], ["Se", "4a", 0.0958, 0.2576, 0.8492], ["Se", "4a", 0.1034, 0.0794, 0.2161]]}}, "measured": ["Measured at 298 K: a = 6.707 Å, b = 7.067 Å and c = 18.334 Å (Martin and Dorhout, Inorganic Chemistry, 2003; COD 4310304). The relaxed volume is 0.1% smaller. In the measured cell, the relaxed fractional coordinates put every atom within 0.05 Å of its measured place."], "notes_on_the_results": {"notes": ["Relaxed CsSmGeSe₄: space group P2_12_12_1, 28 atoms in the primitive cell, 31.00 Å³ per atom, 5.14 g/cm³", "Neighbours: Cs has 10 Se at 3.49 to 4.53 Å and 3 Ge (1 at 4.02, 1 at 4.48 and 1 at 4.60 Å) [1 more Se at 4.79 Å]. Sm has 7 Se at 2.95 to 3.12 Å. Ge has 4 Se at 2.35 to 2.39 Å [GeSe₄ tetrahedron, angles 102 to 116°]. Se1 has 1 Ge at 2.39 Å, 2 Sm at 3.03 and 3.04 Å and 3 Cs (1 at 3.72, 1 at 4.07 and 1 at 4.53 Å). Se2 has 1 Ge at 2.35 Å, 1 Sm at 3.00 Å and 4 Cs (3 at 3.63 to 3.76 and 1 at 4.32 Å). Se3 has 1 Ge at 2.38 Å, 2 Sm at 3.00 Å and 2 Cs at 3.78 and 3.88 Å. Se4 has 1 Ge at 2.37 Å, 2 Sm at 2.95 and 3.12 Å and 1 Cs at 3.49 Å. The shortest Sm–Ge distance is 3.52 Å.", "DFT ends in this structure both from the starting structure and from a learned potential's guess.", "Formation energy: −1.189 eV per atom, from bcc Cs (space group Im-3m), rhombohedral Sm (space group R-3m), Ge (space group Fd-3m) and trigonal Se (space group P3_121).", "Holding 4f in the core can leave false steps in formation energy against La and Lu, which keep it in the valence. We haven't measured them in optB86b-vdW. A frozen 4f shell overstates the lanthanides' contraction. In our r²SCAN tests against measured cells, insulators' volumes were typically 2% too large with Pr or Nd and 1 to 2% too small with Dy to Tm, against 0.5% too large with Y, La or Lu. Sm's empty 4f level may really lie below the conduction band, and narrow the gap.", "Magnetism: no moments survive from a start with parallel spins. Sm's 4f moment is left out, since its 4f electrons are held in the core.", "Band gap (optB86b-vdW): 1.56 eV, indirect, from Γ to the zone-boundary point k = (0.5, 0, 0). The least direct gap is 1.60 eV, at Γ. Here k is in the reciprocal axes of the conventional cell."]}, "run_times": {"this_calculation": ["The learned potential PET-OMat, first guess at the structure, which DFT may not use (28 atoms): 8 s on 4 vCPUs (AMD EPYC).", "VASP, optB86b-vdW single point, 3 runs (28 atoms): from 1.8 min (9 k-points, spin-polarised, light settings) to 6.2 min (36 k-points) on 32 vCPUs, summing to 10 min.", "The learned potential PET-OMat, finite-difference Hessian to precondition DFT's relaxation, 2 runs (28 atoms): 13 to 15 s each on 4 vCPUs (AMD EPYC).", "VASP, optB86b-vdW relaxation, 2 runs (28 atoms, 9 k-points): 6.3 min (5 steps) and 27 min (4 steps) on 32 vCPUs.", "VASP, optB86b-vdW single point with band energies (28 atoms, 12 k-points, bands at 49 k-points): 8.9 min on 32 vCPUs (AMD EPYC).", "Together these used 28 vCPU-hours."]}}